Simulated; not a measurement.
{"formula": "CaZn2(AsO4)2", "space_group": "P-1", "property": "spin–orbit splittings at the band edges", "method": {"name": "r²SCAN with spin–orbit coupling", "program": "dft", "known_error": "In our tests on 11 semiconductors with no atom heavier than tellurium, r²SCAN's split-off energies were typically 5% under the measured ones (in Carrier and Wei, arXiv:cond-mat/0403409), while its gaps are usually too narrow, and its spin splittings have had only one test against measurement (Sakano et al., arXiv:1205.3005)."}, "notes": ["The bands, and so the gap, were made self-consistent with spin–orbit coupling, with no atom moved.", "The crystal has an inversion, which with time reversal keeps every level twofold, so no band's spins are split.", "Coordinates of k are in the reciprocal axes of the conventional cell.", "The remaining notes are on the crystal's structure and ground state.", "The gap in r²SCAN is typically 20 to 30% too narrow, by our tests."], "structure": {"cell": {"a": 5.171, "b": 8.49, "c": 9.09, "alpha": 112.83, "beta": 101.92, "gamma": 95.42}, "sites": [["Ca", "2i", 0.2285, 0.2291, 0.0621], ["Zn", "2i", 0.1677, 0.4208, 0.7212], ["Zn", "2i", 0.3669, 0.1111, 0.4214], ["As", "2i", 0.1173, 0.7789, 0.6889], ["As", "2i", 0.313, 0.7061, 0.1679], ["O", "2i", 0.021, 0.4007, 0.2965], ["O", "2i", 0.0315, 0.9468, 0.8313], ["O", "2i", 0.0263, 0.3357, 0.8661], ["O", "2i", 0.0678, 0.2237, 0.4934], ["O", "2i", 0.3809, 0.7667, 0.025], ["O", "2i", 0.4353, 0.8747, 0.359], ["O", "2i", 0.4463, 0.5388, 0.1886], ["O", "2i", 0.4471, 0.7851, 0.697]], "relaxed_in": "r²SCAN", "starting_structure": "a guess, made by putting other elements into another crystal's structure, and relaxing or resizing it with learned potentials"}, "values": {"r²SCAN_gap_without_the_coupling_eV": 3.66, "r²SCAN_gap_with_the_coupling_eV": 3.66, "valence_top_at": "near k = (0.42, 0.33, −0.33)", "conduction_bottom_at": "Γ", "valence_spin_splitting_meV": 0, "valence_spin_splitting_coefficient_α_eV_Å": 0, "conduction_spin_splitting_meV": 0, "conduction_spin_splitting_coefficient_α_eV_Å": 0}, "ground_state": {"method": "r²SCAN", "program": "dft", "energy_above_hull_meV_per_atom": 0, "magnetic_order": "none"}, "notes_on_the_results": {"notes": ["Without the coupling, neither edge is a threefold level that lies clear of the other bands, so no split-off energy is given."]}, "run_times": {"this_property": ["r²SCAN+SOC single point with band energies (26 atoms, 45 k-points, with a search for the band edges over many further k-points): 41 s on 16 vCPUs (AMD EPYC)."]}}